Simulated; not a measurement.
{"formula": "ScTi2W", "space_group": "P4/mmm", "property": "relaxed structure and formation energy", "method": {"name": "r²SCAN", "program": "dft", "known_error": "On alloys and other crystals with few anions or none in our tests, it missed measured formation enthalpies by 0.05 eV per atom and volumes by 1.5% on average. Its competing phases and elements may have used any of our builds. Put on one zero, their energies agreed within 0.13 meV per atom in nine of ten, but about one magnetic run in fifty ended in another state."}, "notes": ["A learned potential took the relaxation's first steps, and DFT finished it. No distortion of lower symmetry was looked for, except any that an order of spins or orbitals brings, so the crystal may be unstable against one.", "The values with spin–orbit coupling rest on a further run, with no atom moved and the spins started along c. All the others leave it out.", "The hull is built from a list of measured and predicted phases of these elements, in the same method. Most of those were relaxed by a learned potential and then loosely by DFT, which in a few left the potential's cell as it was.", "In our tests the cohesive energies of 22 transition metals missed by 0.4 eV per atom on average, and a compound carries its elements' errors in proportion.", "The states at the Fermi level are averaged over about 0.1 eV.", "Our list of phases has no other structure of this formula, so none was compared.", "r²SCAN can give a metal moments that are too large, or that the real one lacks, and can choose the wrong order."], "caution": "Some of these results are doubtful; see the notes after them.", "values": {"formation_energy_eV_per_atom": 0.087, "energy_above_hull_meV_per_atom": 114, "cohesive_energy_eV_per_atom": 5.25, "band_gap_eV": 0.0, "states_at_fermi_level_per_eV_per_atom": 0.89, "unenhanced_sommerfeld_coefficient_mJ_per_K2_per_mol_of_atoms": 2.09, "density_g_per_cm3": 7.26, "volume_Å3_per_atom": 18.55, "magnetic_order": "ferromagnetic", "kind_of_order_is_decided_in_this_method": false, "net_moment_μB_per_formula_unit": 1.56, "formation_energy_with_spin_orbit_eV_per_atom": 0.097, "band_gap_with_spin_orbit_eV": 0.0, "states_at_fermi_level_with_spin_orbit_per_eV_per_atom": 0.9, "dimensions_of_bonding": 3, "is_polar": false, "nearest_neighbours_Å": {"Ti–W": 2.71, "Sc–Ti": 3.09}, "neighbours": {"Sc": "8 Ti at 3.09 Å, 4 Sc at 3.27 Å and 2 W at 3.47 Å", "Ti": "4 W at 2.71 Å, 5 Ti (1 at 2.83 and 4 at 3.27 Å) and 4 Sc at 3.09 Å", "W": "8 Ti at 2.71 Å, 4 W at 3.27 Å and 2 Sc at 3.47 Å"}, "lowest_mixture_of_other_formulas": [{"formula": "Ti", "share_of_atoms": 0.438}, {"formula": "TiW4", "space_group": "R-3m", "share_of_atoms": 0.312, "formation_energy_eV_per_atom": -0.085, "structure_is_from": "our own calculations"}, {"formula": "Sc", "share_of_atoms": 0.25}], "energy_above_that_mixture_meV_per_atom": 114}, "structure": {"cell": {"a": 3.272, "c": 6.932}, "sites": [["Sc", "1a", 0, 0, 0], ["Ti", "2h", 0.5, 0.5, 0.2957], ["W", "1b", 0, 0, 0.5]], "relaxed_in": "r²SCAN", "before_relaxation": {"source": "a calculated one from the Alexandria database", "space_group": "P4/mmm", "cell": {"a": 3.275, "c": 6.891}, "sites": [["Sc", "1a", 0, 0, 0], ["Ti", "2h", 0.5, 0.5, 0.2949], ["W", "1b", 0, 0, 0.5]]}}, "notes_on_the_results": {"notes": ["The formation energy is relative to hcp Sc (ferromagnetic in r²SCAN, unlike the real metal; the moments lower that metal by about 40 meV per Sc atom), ω-Ti (lower in r²SCAN than its usual form) and bcc W.", "The magnetic order is undecided, since the lowest states are too close to rank with confidence."]}, "run_times": {"relaxation_and_ground_state": ["The learned potential PET-MAD, first guess at the structure, which DFT may not use (4 atoms): 14 s on 4 vCPUs (Intel Xeon).", "r²SCAN single point, 22 runs: from 10 s (4 atoms, 432 k-points, light settings) to 2.5 min (8 atoms, 216 k-points, spin-polarised, light settings) on 4 vCPUs (Intel Xeon), summing to 13 min.", "r²SCAN single point, 4 runs (spin-polarised): from 9 s (8 atoms, 256 k-points, light settings) to 58 s (16 atoms, 108 k-points, light settings) on 16 vCPUs, summing to 91 s.", "r²SCAN relaxation (4 atoms, 486 k-points, spin-polarised, 6 steps): 23 s on 4 vCPUs (Intel Xeon).", "r²SCAN relaxation, 3 runs (spin-polarised): from 10 s (4 atoms, 2,904 k-points, 5 steps) to 80 s (8 atoms, 1,452 k-points, 4 steps) on 16 vCPUs, summing to 2.2 min.", "r²SCAN single point with band energies (4 atoms, 2,904 k-points, bands at 270 k-points, spin-polarised): 14 s on 16 vCPUs (Intel Xeon).", "r²SCAN single point with density of states (4 atoms, 2,000 k-points, spin-polarised): 26 s on 4 vCPUs (Intel Xeon).", "r²SCAN+SOC single point with density of states (4 atoms, 2,000 k-points): 31 s on 16 vCPUs (Intel Xeon).", "Together these used 2.1 vCPU-hours."]}}